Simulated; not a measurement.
{"formula": "YFe3Si2", "space_group": "P6/mmm", "property": "relaxed structure and formation energy", "method": {"name": "r²SCAN", "program": "dft", "known_error": "On magnetic metals in our tests, it missed measured formation enthalpies by 0.08 eV per atom and volumes by 2% on average. Its competing phases and elements may have used any of our builds. Put on one zero, their energies agreed within 0.13 meV per atom in nine of ten, but about one magnetic run in fifty ended in another state."}, "notes": ["A learned potential took the relaxation's first steps, and DFT finished it. No distortion of lower symmetry was looked for, except any that an order of spins or orbitals brings, so the crystal may be unstable against one.", "The hull is built from a list of measured and predicted phases of these elements, in the same method. Most of those were relaxed by a learned potential and then loosely by DFT, which in a few left the potential's cell as it was.", "In our tests the cohesive energies of 22 transition metals missed by 0.4 eV per atom on average, and a compound carries its elements' errors in proportion.", "The states at the Fermi level are averaged over about 0.1 eV.", "The formation energy is relative to hcp Y (ferromagnetic in r²SCAN, unlike the real metal; the moments lower that metal by about 40 meV per Y atom), ferromagnetic bcc Fe and diamond Si.", "r²SCAN puts the magnetic metals Cr, Fe and Co too low in energy beside many of their compounds, so one that has been made can seem unstable, most of all where that element is among its competing phases. In our tests, the formation energies of CoSb, Co₂P, Zr₂Co, HfCo₂, FeGe, FeSi and Cr₃Si lay about 0.1 to 0.2 eV per atom above measured ones, but those of Pt's alloys with Cr or Fe (CrPt₃, FePt, FePt₃ and Fe₃Pt) lay about as far below.", "r²SCAN can give a metal moments that are too large, or that the real one lacks, and can choose the wrong order."], "values": {"formation_energy_eV_per_atom": -0.456, "energy_above_hull_meV_per_atom": 35, "cohesive_energy_eV_per_atom": 5.03, "band_gap_eV": 0.0, "states_at_fermi_level_per_eV_per_atom": 0.2, "unenhanced_sommerfeld_coefficient_mJ_per_K2_per_mol_of_atoms": 0.47, "density_g_per_cm3": 6.03, "volume_Å3_per_atom": 14.35, "magnetic_order": "antiferromagnetic", "kind_of_order_is_decided_in_this_method": true, "net_moment_μB_per_formula_unit": 0.0, "dimensions_of_bonding": 3, "is_polar": false, "nearest_neighbours_Å": {"Fe–Si": 2.4, "Y–Si": 2.96}, "neighbours": {"Y": "6 Si at 2.96 Å, 12 Fe at 3.19 Å and 2 Y at 3.79 Å", "Fe": "4 Si at 2.40 Å, 4 Fe at 2.56 Å and 4 Y at 3.19 Å", "Si": "6 Fe at 2.40 Å, 3 Y at 2.96 Å and 3 Si at 2.96 Å"}, "lowest_mixture_of_other_formulas": [{"formula": "YFe2Si2", "space_group": "I4/mmm", "share_of_atoms": 0.833, "formation_energy_eV_per_atom": -0.578, "structure_is_from": "the Materials Project"}, {"formula": "Fe", "share_of_atoms": 0.167}], "energy_above_that_mixture_meV_per_atom": 25}, "structure": {"cell": {"a": 5.119, "c": 3.793}, "sites": [["Y", "1a", 0, 0, 0], ["Fe", "3g", 0.5, 0, 0.5], ["Si", "2c", "1/3", "2/3", 0]], "relaxed_in": "r²SCAN", "before_relaxation": {"source": "a calculated one from the Alexandria database", "space_group": "P6/mmm", "cell": {"a": 5.131, "c": 3.714}, "sites": [["Y", "1a", 0, 0, 0], ["Fe", "3g", 0.5, 0, 0.5], ["Si", "2c", "1/3", "2/3", 0]]}}, "notes_on_the_results": {"notes": ["The crystal lies 35 meV per atom above another structure of this formula, one from Alexandria in space group P6_3/mmc. That structure has a formation energy of −0.491 eV per atom and 15.0 Å³ per atom, and is listed with 12 atoms in its primitive cell. On its own mesh of k-points, that structure's gap is zero in r²SCAN.", "It has no gap, as the valence and conduction bands overlap, by at least 0.39 eV."]}, "run_times": {"relaxation_and_ground_state": ["The learned potential PET-OMat, first guess at the structure, which DFT may not use (6 atoms): 7 s on 4 vCPUs (AMD EPYC).", "r²SCAN single point, 11 runs: from 9 s (6 atoms, 150 k-points, spin-polarised) to 24 s (12 atoms, 320 k-points, spin-polarised, light settings) on 4 vCPUs (Intel Xeon), summing to 2.8 min.", "r²SCAN single point, 8 runs (12 atoms, spin-polarised): from 7 s (320 k-points, light settings) to 15 s (384 k-points, light settings) on 16 vCPUs (AMD EPYC), summing to 78 s.", "r²SCAN relaxation, 5 runs (spin-polarised): from 7 s (6 atoms, 1,300 k-points, 5 steps) to 22 s (12 atoms, 256 k-points, 6 steps) on 16 vCPUs (AMD EPYC), summing to 62 s.", "r²SCAN single point with band energies, 3 runs (12 atoms, 700 k-points, spin-polarised): from 9 s (bands at 25 k-points) to 28 s (bands at 129 k-points) on 16 vCPUs, summing to 58 s.", "Together these used 64 vCPU-minutes."]}}